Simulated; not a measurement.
{"formula": "Nb2Pd9Au", "space_group": "P4/mmm", "property": "relaxed structure and formation energy", "method": {"name": "r²SCAN", "program": "dft", "known_error": "On alloys and other crystals with few anions or none in our tests, it missed measured formation enthalpies by 0.05 eV per atom and volumes by 1.5% on average. Its competing phases and elements may have used any of our builds. Put on one zero, their energies agreed within 0.13 meV per atom in nine of ten, but about one magnetic run in fifty ended in another state."}, "notes": ["A learned potential took the relaxation's first steps, and DFT finished it. No distortion of lower symmetry was looked for, except any that an order of spins or orbitals brings, so the crystal may be unstable against one.", "The values with spin–orbit coupling rest on a further run, with no atom moved. All the others leave it out.", "The hull is built from a list of measured and predicted phases of these elements, in the same method. Most of those were relaxed by a learned potential and then loosely by DFT, which in a few left the potential's cell as it was.", "In our tests the cohesive energies of 22 transition metals missed by 0.4 eV per atom on average, and a compound carries its elements' errors in proportion.", "The states at the Fermi level are averaged over about 0.1 eV.", "A label such as Pd1 counts that element's sites, in the structure's order.", "The formation energy is relative to bcc Nb, fcc Pd (ferromagnetic in r²SCAN, unlike the real metal; the moments lower that metal by about 10 meV per Pd atom) and fcc Au.", "Our list of phases has no other structure of this formula, so none was compared."], "values": {"formation_energy_eV_per_atom": -0.362, "energy_above_hull_meV_per_atom": 6, "cohesive_energy_eV_per_atom": 4.79, "band_gap_eV": 0.0, "states_at_fermi_level_per_eV_per_atom": 0.26, "unenhanced_sommerfeld_coefficient_mJ_per_K2_per_mol_of_atoms": 0.61, "density_g_per_cm3": 12.05, "volume_Å3_per_atom": 15.4, "magnetic_order": "none", "formation_energy_with_spin_orbit_eV_per_atom": -0.361, "band_gap_with_spin_orbit_eV": 0.0, "states_at_fermi_level_with_spin_orbit_per_eV_per_atom": 0.26, "dimensions_of_bonding": 3, "is_polar": false, "nearest_neighbours_Å": {"Nb–Pd": 2.66, "Pd–Pd": 2.75, "Pd–Au": 2.79}, "neighbours": {"Nb": "12 Pd (4 at 2.66, 4 at 2.79 and 4 at 2.85 Å) [cuboctahedron]", "Pd1": "4 Au at 2.79 Å and 8 Pd at 2.87 Å [cuboctahedron]", "Pd2": "8 Pd (4 at 2.75 and 4 at 2.79 Å) and 4 Nb at 2.85 Å [cuboctahedron]", "Pd3": "8 Pd (4 at 2.75 and 4 at 2.77 Å) and 4 Nb at 2.79 Å [cuboctahedron]", "Pd4": "2 Nb at 2.66 Å, 8 Pd (2 at 2.77, 4 at 2.79 and 2 at 2.87 Å) and 2 Au at 2.87 Å [cuboctahedron]", "Au": "12 Pd (4 at 2.79 and 8 at 2.87 Å) [cuboctahedron]"}, "shortest_distances_of_other_pairs_Å": {"Nb–Au": 3.87, "Nb–Nb": 3.95, "Au–Au": 3.95}, "lowest_mixture_of_other_formulas": [{"formula": "NbPd6Au", "space_group": "P4/mmm", "share_of_atoms": 0.667, "formation_energy_eV_per_atom": -0.33, "structure_is_from": "Alexandria"}, {"formula": "NbPd3", "space_group": "Pmmn", "share_of_atoms": 0.333, "formation_energy_eV_per_atom": -0.442, "structure_is_from": "the Materials Project"}], "energy_above_that_mixture_meV_per_atom": 6}, "structure": {"cell": {"a": 3.946, "c": 11.866}, "sites": [["Nb", "2g", 0, 0, 0.3262], ["Pd", "1c", 0.5, 0.5, 0], ["Pd", "2e", 0, 0.5, 0.5], ["Pd", "2h", 0.5, 0.5, 0.3388], ["Pd", "4i", 0, 0.5, 0.1754], ["Au", "1a", 0, 0, 0]], "relaxed_in": "r²SCAN", "before_relaxation": {"source": "a calculated one from the Alexandria database", "space_group": "P4/mmm", "cell": {"a": 3.986, "c": 11.967}, "sites": [["Nb", "2g", 0, 0, 0.3262], ["Pd", "1c", 0.5, 0.5, 0], ["Pd", "2e", 0, 0.5, 0.5], ["Pd", "2h", 0.5, 0.5, 0.3385], ["Pd", "4i", 0, 0.5, 0.1753], ["Au", "1a", 0, 0, 0]]}}, "notes_on_the_results": {"notes": ["The relaxed crystal is itself among the listed phases, one from Alexandria.", "No lower state came from starting with parallel or opposed spins."]}, "run_times": {"relaxation_and_ground_state": ["The learned potential PET-MAD, first guess at the structure, which DFT may not use (12 atoms): 20 s on 4 vCPUs (AMD EPYC).", "r²SCAN single point, 10 runs (12 atoms): from 7 s (196 k-points, light settings) to 19 s (486 k-points) on 4 vCPUs (AMD EPYC), summing to 2.0 min.", "r²SCAN single point, 4 runs (24 atoms, spin-polarised, light settings): from 11 s (98 k-points) to 24 s (128 k-points) on 16 vCPUs (AMD EPYC), summing to 64 s.", "r²SCAN relaxation, 2 runs (12 atoms): 9 s (196 k-points, 5 steps) and 11 s (486 k-points, 4 steps) on 16 vCPUs (AMD EPYC).", "r²SCAN single point with band energies (12 atoms, 256 k-points, bands at 126 k-points): 16 s on 16 vCPUs (AMD EPYC).", "r²SCAN single point with density of states (12 atoms, 128 k-points, 1,024-point k-mesh for the density of states): 11 s on 16 vCPUs (AMD EPYC).", "r²SCAN+SOC single point with density of states (12 atoms, 128 k-points, 1,024-point k-mesh for the density of states): 26 s on 16 vCPUs (AMD EPYC).", "Together these used 46 vCPU-minutes."]}}